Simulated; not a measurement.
{"series": "abstraction by a radical, as the crystal changes (reaction: H(g) + CH₃* → CH₂* + H₂(g); face: (001)-2×1; cover of the other sites: H; other atom's group: H)", "what_changes": "the crystal", "about": "These values are gathered from the members' own records, and the series may have further members that aren't given here. A pair of members is compared in the methods that have both. The methods disagree on it if two put it in opposite orders, each by more than any stated margin, and it's otherwise too close to tell if one is within that margin. Signs are counted likewise. A percentage is null where the mean size is within the margin. Agreement between methods doesn't show that they're right.", "quantities": [{"quantity": "the barrier from the lowest earlier minimum on the surface to the saddle, in eV", "methods_and_checks": [{"for": ["3C-SiC, at a surface Si atom"], "about": "Plane-wave PAW DFT on slabs in the DFT code, with no zero-point terms. A learned potential proposed the structures, r²SCAN+rVV10 converged them, and any other method is a single point on those. This sort of step missed our check against measurements. Against 3 measured activation energies for an H atom to take hydrogen from silicon or diamond, with zero-point terms added and the lowest of our mechanisms for each, r²SCAN+rVV10 was off by 0.15 eV on average (131% of their mean size), and too low in each. Most of that error is diamond's, as silicon has almost no barrier. RPBE has no dispersion term, so can put a state that dispersion binds, as it does a large adsorbed molecule, far too high. The methods' agreement is therefore also counted without it."}, {"for": ["diamond, at a surface C atom"], "about": "Plane-wave PAW DFT on slabs in the DFT code, with no zero-point terms. A learned potential proposed the structures, r²SCAN+rVV10 converged them, and any other method is a single point on those. This sort of step missed our check against measurements. Against 3 measured activation energies for an H atom to take hydrogen from silicon or diamond, with zero-point terms added and the lowest of our mechanisms for each, r²SCAN+rVV10 was off by 0.15 eV on average (131% of their mean size), and too low in each. Most of that error is diamond's, as silicon has almost no barrier. RPBE has no dispersion term, so can put a state that dispersion binds, as it does a large adsorbed molecule, far too high. The methods' agreement is therefore also counted without it. A value “on a cluster” is a hybrid's on the slab, corrected to the named method on a cluster that is cut from it, and so isn't independent of that hybrid's."}], "members": [{"member": "3C-SiC, at a surface Si atom", "note": "Its own record lists a doubt. It counts from the gas bound at another site.", "r²SCAN+rVV10": 0.82, "HSE06-D3(BJ)": 0.88, "rev-vdW-DF2": 0.79, "RPBE": 0.77}, {"member": "diamond, at a surface C atom", "r²SCAN+rVV10": 0.2, "HSE06-D3(BJ)": 0.29, "rev-vdW-DF2": 0.16, "RPBE": 0.18}]}, {"quantity": "the largest rise on the whole way from the reactants to the products, any desorption included, in eV", "methods_and_checks": [{"for": ["3C-SiC, at a surface Si atom"], "about": "Plane-wave PAW DFT on slabs in the DFT code, with no zero-point terms. A learned potential proposed the structures, r²SCAN+rVV10 converged them, and any other method is a single point on those. This sort of step missed our check against measurements. Against 3 measured activation energies for an H atom to take hydrogen from silicon or diamond, with zero-point terms added and the lowest of our mechanisms for each, r²SCAN+rVV10 was off by 0.15 eV on average (131% of their mean size), and too low in each. Most of that error is diamond's, as silicon has almost no barrier. RPBE has no dispersion term, so can put a state that dispersion binds, as it does a large adsorbed molecule, far too high. The methods' agreement is therefore also counted without it."}, {"for": ["diamond, at a surface C atom"], "about": "Plane-wave PAW DFT on slabs in the DFT code, with no zero-point terms. A learned potential proposed the structures, r²SCAN+rVV10 converged them, and any other method is a single point on those. This sort of step missed our check against measurements. Against 3 measured activation energies for an H atom to take hydrogen from silicon or diamond, with zero-point terms added and the lowest of our mechanisms for each, r²SCAN+rVV10 was off by 0.15 eV on average (131% of their mean size), and too low in each. Most of that error is diamond's, as silicon has almost no barrier. RPBE has no dispersion term, so can put a state that dispersion binds, as it does a large adsorbed molecule, far too high. The methods' agreement is therefore also counted without it. A value “on a cluster” is a hybrid's on the slab, corrected to the named method on a cluster that is cut from it, and so isn't independent of that hybrid's."}], "members": [{"member": "3C-SiC, at a surface Si atom", "note": "Its own record lists a doubt. It counts from the gas bound at another site.", "r²SCAN+rVV10": 0.82, "HSE06-D3(BJ)": 0.88, "rev-vdW-DF2": 0.79, "RPBE": 0.77}, {"member": "diamond, at a surface C atom", "r²SCAN+rVV10": 0.2, "CCSD(T) on a cluster": 0.45, "HSE06-D3(BJ)": 0.29, "rev-vdW-DF2": 0.16, "RPBE": 0.26, "ωB97M-V": 0.42}], "agreement": {"margin": 0.03, "all methods but RPBE and CCSD(T) on a cluster": {"on_each_member's_sign": {"agree": 2, "disagree": 0}, "on_each_pair's_order": {"agree": 1, "disagree": 0}}, "all methods": {"on_each_member's_sign": {"agree": 2, "disagree": 0}, "on_each_pair's_order": {"agree": 1, "disagree": 0}}, "HSE06-D3(BJ) against r²SCAN+rVV10": {"on_each_member's_sign": {"agree": 2, "disagree": 0}, "on_each_pair's_order": {"agree": 1, "disagree": 0}, "mean_difference": 0.075, "mean_absolute_difference_as_percent_of_the_mean_size": 14.7, "mean_absolute_difference_in_changes_between_members_as_percent_of_their_mean_size": 4.8}, "rev-vdW-DF2 against r²SCAN+rVV10": {"on_each_member's_sign": {"agree": 2, "disagree": 0}, "on_each_pair's_order": {"agree": 1, "disagree": 0}, "mean_difference": -0.035, "mean_absolute_difference_as_percent_of_the_mean_size": 6.9, "mean_absolute_difference_in_changes_between_members_as_percent_of_their_mean_size": 1.6}, "RPBE against r²SCAN+rVV10": {"on_each_member's_sign": {"agree": 2, "disagree": 0}, "on_each_pair's_order": {"agree": 1, "disagree": 0}, "mean_difference": 0.005, "mean_absolute_difference_as_percent_of_the_mean_size": 10.8, "mean_absolute_difference_in_changes_between_members_as_percent_of_their_mean_size": 17.7}}}, {"quantity": "the saddle's energy from the gas, in eV", "methods_and_checks": [{"for": ["3C-SiC, at a surface Si atom"], "about": "Plane-wave PAW DFT on slabs in the DFT code, with no zero-point terms. A learned potential proposed the structures, r²SCAN+rVV10 converged them, and any other method is a single point on those. This sort of step missed our check against measurements. Against 3 measured activation energies for an H atom to take hydrogen from silicon or diamond, with zero-point terms added and the lowest of our mechanisms for each, r²SCAN+rVV10 was off by 0.15 eV on average (131% of their mean size), and too low in each. Most of that error is diamond's, as silicon has almost no barrier. RPBE has no dispersion term, so can put a state that dispersion binds, as it does a large adsorbed molecule, far too high. The methods' agreement is therefore also counted without it."}, {"for": ["diamond, at a surface C atom"], "about": "Plane-wave PAW DFT on slabs in the DFT code, with no zero-point terms. A learned potential proposed the structures, r²SCAN+rVV10 converged them, and any other method is a single point on those. This sort of step missed our check against measurements. Against 3 measured activation energies for an H atom to take hydrogen from silicon or diamond, with zero-point terms added and the lowest of our mechanisms for each, r²SCAN+rVV10 was off by 0.15 eV on average (131% of their mean size), and too low in each. Most of that error is diamond's, as silicon has almost no barrier. RPBE has no dispersion term, so can put a state that dispersion binds, as it does a large adsorbed molecule, far too high. The methods' agreement is therefore also counted without it. A value “on a cluster” is a hybrid's on the slab, corrected to the named method on a cluster that is cut from it, and so isn't independent of that hybrid's."}], "members": [{"member": "3C-SiC, at a surface Si atom", "note": "Its own record lists a doubt.", "r²SCAN+rVV10": 0.13, "HSE06-D3(BJ)": 0.29, "rev-vdW-DF2": 0.06, "RPBE": 0.26}, {"member": "diamond, at a surface C atom", "r²SCAN+rVV10": 0.11, "CCSD(T) on a cluster": 0.45, "HSE06-D3(BJ)": 0.29, "rev-vdW-DF2": 0.05, "RPBE": 0.26, "ωB97M-V": 0.42}], "agreement": {"margin": 0.03, "all methods but RPBE and CCSD(T) on a cluster": {"on_each_member's_sign": {"agree": 2, "disagree": 0}, "on_each_pair's_order": {"agree": 0, "disagree": 0, "too_close_to_tell": 1}}, "all methods": {"on_each_member's_sign": {"agree": 2, "disagree": 0}, "on_each_pair's_order": {"agree": 0, "disagree": 0, "too_close_to_tell": 1}}, "HSE06-D3(BJ) against r²SCAN+rVV10": {"on_each_member's_sign": {"agree": 2, "disagree": 0}, "on_each_pair's_order": {"agree": 0, "disagree": 0, "too_close_to_tell": 1}, "mean_difference": 0.17, "mean_absolute_difference_as_percent_of_the_mean_size": 141.7, "mean_absolute_difference_in_changes_between_members_as_percent_of_their_mean_size": null}, "rev-vdW-DF2 against r²SCAN+rVV10": {"on_each_member's_sign": {"agree": 2, "disagree": 0}, "on_each_pair's_order": {"agree": 0, "disagree": 0, "too_close_to_tell": 1}, "mean_difference": -0.065, "mean_absolute_difference_as_percent_of_the_mean_size": 54.2, "mean_absolute_difference_in_changes_between_members_as_percent_of_their_mean_size": null}, "RPBE against r²SCAN+rVV10": {"on_each_member's_sign": {"agree": 2, "disagree": 0}, "on_each_pair's_order": {"agree": 0, "disagree": 0, "too_close_to_tell": 1}, "mean_difference": 0.14, "mean_absolute_difference_as_percent_of_the_mean_size": 116.7, "mean_absolute_difference_in_changes_between_members_as_percent_of_their_mean_size": null}}}, {"quantity": "the adsorption energy, in eV", "methods_and_checks": [{"for": ["3C-SiC, at a surface Si atom"], "about": "Plane-wave PAW DFT on slabs in the DFT code, with no zero-point terms. A learned potential proposed the structures, r²SCAN+rVV10 converged them, and any other method is a single point on those. This sort of step missed our check against measurements. Against 3 measured activation energies for an H atom to take hydrogen from silicon or diamond, with zero-point terms added and the lowest of our mechanisms for each, r²SCAN+rVV10 was off by 0.15 eV on average (131% of their mean size), and too low in each. Most of that error is diamond's, as silicon has almost no barrier. RPBE has no dispersion term, so can put a state that dispersion binds, as it does a large adsorbed molecule, far too high. The methods' agreement is therefore also counted without it."}, {"for": ["diamond, at a surface C atom"], "about": "Plane-wave PAW DFT on slabs in the DFT code, with no zero-point terms. A learned potential proposed the structures, r²SCAN+rVV10 converged them, and any other method is a single point on those. This sort of step missed our check against measurements. Against 3 measured activation energies for an H atom to take hydrogen from silicon or diamond, with zero-point terms added and the lowest of our mechanisms for each, r²SCAN+rVV10 was off by 0.15 eV on average (131% of their mean size), and too low in each. Most of that error is diamond's, as silicon has almost no barrier. RPBE has no dispersion term, so can put a state that dispersion binds, as it does a large adsorbed molecule, far too high. The methods' agreement is therefore also counted without it. A value “on a cluster” is a hybrid's on the slab, corrected to the named method on a cluster that is cut from it, and so isn't independent of that hybrid's."}], "members": [{"member": "3C-SiC, at a surface Si atom", "note": "Its own record lists a doubt. In its adsorbed state the surface is already a radical, so the gas has begun to react.", "r²SCAN+rVV10": -0.69, "HSE06-D3(BJ)": -0.59, "rev-vdW-DF2": -0.74, "RPBE": -0.51}, {"member": "diamond, at a surface C atom", "r²SCAN+rVV10": -0.09, "CCSD(T) on a cluster": 0.06, "HSE06-D3(BJ)": 0.0, "rev-vdW-DF2": -0.11, "RPBE": 0.08, "ωB97M-V": 0.07}], "agreement": {"margin": 0.03, "all methods but RPBE and CCSD(T) on a cluster": {"on_each_member's_sign": {"agree": 1, "disagree": 1}, "on_each_pair's_order": {"agree": 1, "disagree": 0}}, "all methods": {"on_each_member's_sign": {"agree": 1, "disagree": 1}, "on_each_pair's_order": {"agree": 1, "disagree": 0}}, "HSE06-D3(BJ) against r²SCAN+rVV10": {"on_each_member's_sign": {"agree": 1, "disagree": 0, "too_close_to_tell": 1}, "on_each_pair's_order": {"agree": 1, "disagree": 0}, "mean_difference": 0.095, "mean_absolute_difference_as_percent_of_the_mean_size": 24.4, "mean_absolute_difference_in_changes_between_members_as_percent_of_their_mean_size": 1.7}, "rev-vdW-DF2 against r²SCAN+rVV10": {"on_each_member's_sign": {"agree": 2, "disagree": 0}, "on_each_pair's_order": {"agree": 1, "disagree": 0}, "mean_difference": -0.035, "mean_absolute_difference_as_percent_of_the_mean_size": 9.0, "mean_absolute_difference_in_changes_between_members_as_percent_of_their_mean_size": 5.0}, "RPBE against r²SCAN+rVV10": {"on_each_member's_sign": {"agree": 1, "disagree": 1}, "on_each_pair's_order": {"agree": 1, "disagree": 0}, "mean_difference": 0.175, "mean_absolute_difference_as_percent_of_the_mean_size": 44.9, "mean_absolute_difference_in_changes_between_members_as_percent_of_their_mean_size": 1.7}}}, {"quantity": "the reaction energy, in eV", "methods_and_checks": [{"for": ["3C-SiC, at a surface Si atom"], "about": "Plane-wave PAW DFT on slabs in the DFT code, with no zero-point terms. A learned potential proposed the structures, r²SCAN+rVV10 converged them, and any other method is a single point on those. This sort of step missed our check against measurements. Against 3 measured activation energies for an H atom to take hydrogen from silicon or diamond, with zero-point terms added and the lowest of our mechanisms for each, r²SCAN+rVV10 was off by 0.15 eV on average (131% of their mean size), and too low in each. Most of that error is diamond's, as silicon has almost no barrier. RPBE has no dispersion term, so can put a state that dispersion binds, as it does a large adsorbed molecule, far too high. The methods' agreement is therefore also counted without it."}, {"for": ["diamond, at a surface C atom"], "about": "Plane-wave PAW DFT on slabs in the DFT code, with no zero-point terms. A learned potential proposed the structures, r²SCAN+rVV10 converged them, and any other method is a single point on those. This sort of step missed our check against measurements. Against 3 measured activation energies for an H atom to take hydrogen from silicon or diamond, with zero-point terms added and the lowest of our mechanisms for each, r²SCAN+rVV10 was off by 0.15 eV on average (131% of their mean size), and too low in each. Most of that error is diamond's, as silicon has almost no barrier. RPBE has no dispersion term, so can put a state that dispersion binds, as it does a large adsorbed molecule, far too high. The methods' agreement is therefore also counted without it. A value “on a cluster” is a hybrid's on the slab, corrected to the named method on a cluster that is cut from it, and so isn't independent of that hybrid's."}], "members": [{"member": "3C-SiC, at a surface Si atom", "note": "Its own record lists a doubt.", "r²SCAN+rVV10": -0.4, "HSE06-D3(BJ)": -0.18, "rev-vdW-DF2": -0.45, "RPBE": -0.4}, {"member": "diamond, at a surface C atom", "CCSD(T) on a cluster": -0.18, "HSE06-D3(BJ)": -0.13, "rev-vdW-DF2": -0.36, "ωB97M-V": -0.15}]}]}